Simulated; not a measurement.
{"formula": "Sr2GdIrO6", "space_group": "P2_1/c", "property": "Mössbauer parameters", "of": {"nucleus": "193Ir"}, "method": {"name": "r²SCAN", "program": "dft", "known_error": "These runs use the DFT code's usual PAW data, as the ground state did."}, "notes": ["The hyperfine field rests on the calculated magnetic order, leaves out its orbital and dipolar parts, which can be as large, and isn't given as a value. It has hardly been tested at this nucleus, and may be several times off.", "Spin–orbit coupling is left out, which can move the gradients at and beside Gd and Ir. In our tests it moved some heavy elements' by next to nothing, and Bi's in Bi₂Se₃ by over half.", "The gradients are those of the magnetic state, whose order, uneven filling of the orbitals or slight distortion can give a site a gradient or an asymmetry that the structure's symmetry forbids.", "The gradient at Ir depends on how its open d shell is filled, which spin–orbit coupling, left out here, can change. In our tests on four salts of Fe with nearly degenerate d orbitals, the splittings were mostly 1.6 to 3 times too large.", "Where the asymmetry is near 1, the signs and Vzz's axis say little.", "The remaining notes are on the crystal's structure and ground state.", "Without a U, r²SCAN can turn an insulating oxide or halide with moments into a metal.", "The magnetic orders were compared without spin–orbit coupling, which is strong on Ir, and can change which is lowest.", "r²SCAN can give a metal moments that are too large, or that the real one lacks, and can choose the wrong order."], "caution": "The crystal's structure or ground state is in some doubt; see the notes after the results.", "structure": {"cell": {"a": 5.803, "b": 5.85, "c": 10.025, "beta": 124.82}, "sites": [["Sr", "4e", 0.2601, 0.0374, 0.7515], ["Gd", "2a", 0, 0, 0], ["Ir", "2d", 0.5, 0, 0.5], ["O", "4e", 0.193, 0.0176, 0.2677], ["O", "4e", 0.2686, 0.6962, 0.0381], ["O", "4e", 0.3471, 0.2284, 0.0407]], "relaxed_in": "r²SCAN", "starting_structure": "a guess, made by putting other elements into another crystal's structure, and relaxing or resizing it with learned potentials"}, "values": {"sites": {"Ir": {"isomer_shift_mm_per_s": -0.1, "quadrupole_splitting_mm_per_s": 1.49, "Vzz_1e21_V_per_m2": 8.38, "asymmetry": 0.99, "contact_hyperfine_field_T": null}}}, "ground_state": {"method": "r²SCAN", "program": "dft", "energy_above_hull_meV_per_atom": 0, "magnetic_order": "ferrimagnetic"}, "notes_on_the_results": {"notes": ["The parameters are for atoms at rest. Velocities are for the γ ray of 73 keV. The splitting has the sign of eQVzz, for the ground level's tabulated quadrupole moment Q of +751 mb (Stone, IAEA, INDC(NDS)-0833, 2021).", "At Ir, a coarser mesh of k-points changes the quadrupole splitting by 0.10 mm/s.", "At Ir the asymmetry is so near 1 that the quadrupole splitting and Vzz have no sign.", "At Ir the calculation gives a contact hyperfine field of +56.3 T, counted as positive along the crystal's net spin moment.", "By Löwdin's projections in the DFT code, Ir's d orbitals hold 6.75 electrons, and dxy + dx²−y² − (dxz + dyz)/2 − dz² is +0.11, with z along the axis of Vzz. These counts move charge from anions to cations, so they compare only between sites with like neighbours, and to about 0.03 electron. A positive imbalance makes Vzz more positive, but uneven p orbitals, which aren't counted, often outweigh it.", "The isomer shift is against Ir metal, from the density at the nucleus by a straight line that is fitted to the measured shifts of 7 sites. So few sites make the known error itself unsure, and five of them are complex ions, which we calculated in salts of our own choice.", "The remaining notes are on the crystal's structure and ground state.", "Spin–orbit coupling takes the ground state's density of states at the Fermi level from 0.31 to 0.23 per eV per atom.", "By the formula's charges, its Ir has four 5d electrons, and in an octahedron spin–orbit coupling usually leaves such an ion with no moment (J = 0). So the real crystal may well have no moments on Ir, and no order of them. In our tests K₂OsBr₆ and Ba₂YIrO₆ kept their moments even with the coupling, though both are really non-magnetic (Warzanowski et al., doi:10.1103/PhysRevB.108.125120, 2023; and Hammerath et al., arXiv:1707.06027, 2017)."]}, "run_times": {"this_property": ["r²SCAN single point with electric field gradients (20 atoms, 672 k-points, spin-polarised): 2.3 min on 16 vCPUs (Intel Xeon).", "r²SCAN single point with electric field gradients on a coarser k-mesh as a check (20 atoms, 336 k-points, spin-polarised): 1.9 min on 16 vCPUs (Intel Xeon).", "r²SCAN single point (20 atoms, 336 k-points, spin-polarised): 3.9 min on 16 vCPUs (Intel Xeon).", "Together these used 2.1 vCPU-hours."]}}